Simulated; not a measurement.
{"formula": "Ta3VRu2", "space_group": "Cmmm", "property": "relaxed structure and formation energy", "method": {"name": "r²SCAN", "program": "our DFT code", "known_error": "On alloys and other crystals with few anions or none in our tests, it missed measured formation enthalpies by 0.05 eV per atom and volumes by 1.5% on average. Its competing phases and elements may have used any of our builds. Put on one zero, their energies agreed within 0.13 meV per atom in nine of ten, but about one magnetic run in fifty ended in another state."}, "notes": ["A learned potential took the relaxation's first steps, and DFT finished it. No distortion of lower symmetry was looked for, except any that an order of spins or orbitals brings, so the crystal may be unstable against one.", "The values with spin–orbit coupling rest on a further run, with no atom moved. All the others leave it out. In our tests on six compounds, our DFT code and VASP differed by 0.01 eV per atom on average in the coupling's effect on the formation energy.", "The hull is built from a list of measured and predicted phases of these elements, in the same method. Most of those were relaxed by a learned potential and then loosely by DFT, which in a few left the potential's cell as it was.", "In our tests the cohesive energies of 22 transition metals missed by 0.4 eV per atom on average, and a compound carries its elements' errors in proportion.", "The states at the Fermi level are averaged over about 0.1 eV.", "A label such as Ta1 counts that element's sites, in the structure's order.", "The formation energy is relative to bcc Ta, bcc V and hcp Ru."], "structure": {"cell": {"a": 4.446, "b": 13.324, "c": 6.305}, "sites": [["Ta", "4k", 0, 0, 0.2451], ["Ta", "8n", 0, 0.3315, 0.2446], ["V", "4i", 0, 0.1658, 0], ["Ru", "2b", 0.5, 0, 0], ["Ru", "2c", 0.5, 0, 0.5], ["Ru", "4j", 0, 0.1656, 0.5]], "relaxed_in": "r²SCAN", "before_relaxation": {"source": "a calculated one from the Alexandria database", "space_group": "Cmmm", "cell": {"a": 4.473, "b": 13.421, "c": 6.336}, "sites": [["Ta", "4k", 0, 0, 0.2452], ["Ta", "8n", 0, 0.3315, 0.2445], ["V", "4i", 0, 0.166, 0], ["Ru", "2b", 0.5, 0, 0], ["Ru", "2c", 0.5, 0, 0.5], ["Ru", "4j", 0, 0.1654, 0.5]]}}, "values": {"formation_energy_eV_per_atom": -0.392, "energy_above_hull_meV_per_atom": 0, "cohesive_energy_eV_per_atom": 7.25, "band_gap_eV": 0.0, "states_at_fermi_level_per_eV_per_atom": 0.45, "unenhanced_sommerfeld_coefficient_mJ_per_K2_per_mol_of_atoms": 1.07, "density_g_per_cm3": 14.15, "volume_Å3_per_atom": 15.56, "magnetic_order": "none", "formation_energy_with_spin_orbit_eV_per_atom": -0.402, "band_gap_with_spin_orbit_eV": 0.0, "states_at_fermi_level_with_spin_orbit_per_eV_per_atom": 0.45, "dimensions_of_bonding": 3, "is_polar": false, "nearest_neighbours_Å": {"Ta–V": 2.69, "Ta–Ru": 2.71}, "neighbours": {"Ta1": "2 V at 2.70 Å, 6 Ru (2 at 2.71, 2 at 2.73 and 2 at 2.74 Å) and 6 Ta (1 at 3.09, 4 at 3.16 and 1 at 3.21 Å)", "Ta2": "3 V (1 at 2.69 and 2 at 2.71 Å), 5 Ru at 2.72 to 2.76 Å and 6 Ta at 3.08 to 3.22 Å", "V": "8 Ta (2 at 2.69, 2 at 2.70 and 4 at 2.71 Å), 4 Ru (2 at 3.13 and 2 at 3.15 Å) and 2 V at 3.16 Å", "Ru1": "8 Ta (4 at 2.71 and 4 at 2.72 Å), 4 V at 3.13 Å and 2 Ru at 3.15 Å", "Ru2": "8 Ta (4 at 2.74 and 4 at 2.76 Å) and 6 Ru (4 at 3.13 and 2 at 3.15 Å)", "Ru3": "8 Ta (4 at 2.73 and 4 at 2.75 Å), 4 Ru (2 at 3.13 and 2 at 3.16 Å) and 2 V at 3.15 Å"}, "lowest_mixture_of_other_formulas": [{"formula": "Ta4VRu3", "space_group": "P4/mmm", "share_of_atoms": 0.667, "formation_energy_eV_per_atom": -0.398, "structure_is_by_analogy": true}, {"formula": "Ta2VRu", "space_group": "P4/mmm", "share_of_atoms": 0.333, "formation_energy_eV_per_atom": -0.354, "structure_is_from": "OQMD"}], "energy_above_that_mixture_meV_per_atom": -9}, "notes_on_the_results": {"notes": ["The relaxed crystal is itself among the listed phases, one from Alexandria.", "No lower state came from starting with parallel or opposed spins."]}, "run_times": {"relaxation_and_ground_state": ["The learned potential PET-OMat, first guess at the structure, which DFT may not use (12 atoms): 7 s on 4 vCPUs (AMD EPYC).", "Our DFT code, r²SCAN single point, 9 runs (12 atoms): from 15 s (200 k-points, light settings) to 38 s (162 k-points, spin-polarised, light settings) on 4 vCPUs (AMD EPYC), summing to 4.2 min.", "Our DFT code, r²SCAN single point, 4 runs (24 atoms, spin-polarised, light settings): from 14 s (81 k-points) to 26 s (100 k-points) on 16 vCPUs (AMD EPYC), summing to 76 s.", "Our DFT code, r²SCAN relaxation (12 atoms, 192 k-points, 4 steps): 11 s on 16 vCPUs (AMD EPYC).", "Our DFT code, r²SCAN single point with band energies (12 atoms, 270 k-points, bands at 214 k-points): 16 s on 16 vCPUs (AMD EPYC).", "Our DFT code, r²SCAN single point with density of states (12 atoms, 135 k-points, 1,080-point k-mesh for the density of states): 11 s on 16 vCPUs (AMD EPYC).", "Our DFT code, r²SCAN+SOC single point with density of states (12 atoms, 135 k-points, 1,080-point k-mesh for the density of states): 37 s on 16 vCPUs (AMD EPYC).", "Together these used 57 vCPU-minutes."]}}